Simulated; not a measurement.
{"formula": "Tl3PS4", "space_group": "Pnma", "property": "formation and cohesive energy", "units": {"formation energy": "eV per atom", "cohesive energy": "eV per atom"}, "notes": ["The measured volume is a single paper's, mostly at room temperature, and other papers' can differ from it by 1 or 2%.", "These energies are for 0 K, without zero-point motion, and without spin–orbit coupling unless their method names it.", "The starting structure is a measured one from the Crystallography Open Database, with 32 atoms in the primitive cell.", "A method without structure_from relaxed the crystal itself. Its time sums all of its runs on this crystal, with any search of magnetic orders. A method with structure_from starts from that ground state, whose runs its time leaves out, and so does one with relaxed_again_from, which then relaxes the crystal by its own method. Runs on elements and free atoms, which many crystals share, are mostly left out too. Machines differ, so like runs' times can differ severalfold. K-points are counted before symmetry."], "caution": "Some of these results are doubtful; see the notes after them.", "calculated": {"the local density approximation": [{"method": "LDA", "program": "our DFT code", "notes": ["Its PAW files were made for PBE, and in tests two programs' LDA formation energies typically differed by 0.01 eV per atom, and by 0.02 in oxides."], "values": {"formation energy": -0.397}, "volume_above_measured_percent": -7.9, "vCPU_hours": 0.54, "longest_run": "Our DFT code, LDA relaxation (32 atoms, 3×3×3 k-mesh, 9 steps): 40 s on 16 vCPUs (AMD EPYC)"}], "GGAs": [{"method": "BLYP", "program": "our DFT code", "caution": "Some of these results are doubtful; see the notes after them.", "values": {"formation energy": -0.477}, "volume_above_measured_percent": 30.1, "vCPU_hours": 0.5, "longest_run": "Our DFT code, BLYP single point with band energies (32 atoms, 8 k-points, bands at 29 k-points): 26 s on 16 vCPUs (Intel Xeon)"}, {"method": "PBE", "program": "VASP 6.6.1", "values": {"formation energy": -0.433}, "volume_above_measured_percent": 11.1}, {"method": "PBE", "program": "our DFT code", "values": {"formation energy": -0.435}, "volume_above_measured_percent": 11.1, "vCPU_hours": 0.46, "longest_run": "Our DFT code, PBE relaxation (32 atoms, 3×3×3 k-mesh, 9 steps): 41 s on 16 vCPUs (AMD EPYC)"}, {"method": "PBEsol", "program": "our DFT code", "values": {"formation energy": -0.406}, "volume_above_measured_percent": -2.0, "vCPU_hours": 0.32, "longest_run": "Our DFT code, PBEsol relaxation (32 atoms, 3×3×3 k-mesh, 9 steps): 19 s on 16 vCPUs (AMD EPYC)"}, {"method": "PBEsol", "program": "VASP 6.6.1", "values": {"formation energy": -0.404}, "volume_above_measured_percent": -2.0}, {"method": "revPBE", "program": "our DFT code", "caution": "Some of these results are doubtful; see the notes after them.", "values": {"formation energy": -0.433}, "volume_above_measured_percent": 30.1, "vCPU_hours": 0.72, "longest_run": "Our DFT code, revPBE relaxation (32 atoms, 3×3×3 k-mesh, 11 steps): 85 s on 16 vCPUs (Intel Xeon)"}, {"method": "RPBE", "program": "our DFT code", "caution": "Some of these results are doubtful; see the notes after them.", "values": {"formation energy": -0.449}, "volume_above_measured_percent": 38.2, "vCPU_hours": 0.74, "longest_run": "Our DFT code, RPBE relaxation (32 atoms, 3×3×3 k-mesh, 11 steps): 86 s on 16 vCPUs (Intel Xeon)"}], "GGAs with dispersion forces": [{"method": "BEEF-vdW", "program": "VASP 6.6.1", "values": {"formation energy": -0.484}, "volume_above_measured_percent": 15.7}, {"method": "optB86b-vdW", "program": "VASP 6.6.1", "values": {"formation energy": -0.445}, "volume_above_measured_percent": 0.8}, {"method": "optB88-vdW", "program": "VASP 6.6.1", "values": {"formation energy": -0.468}, "volume_above_measured_percent": 3.5}, {"method": "PBE+D3", "program": "our DFT code", "caution": "Some of these results are doubtful; see the notes after them.", "values": {"formation energy": -0.455}, "volume_above_measured_percent": 8.6, "vCPU_hours": 0.37, "longest_run": "Our DFT code, PBE+D3 relaxation (32 atoms, 3×3×3 k-mesh, 19 steps): 32 s on 16 vCPUs (AMD EPYC)", "notes_on_the_results": {"notes": ["D3's coefficients change steeply with this crystal's size, which may have given it a false cell, energy, modulus or magnetic order."]}}, {"method": "rev-vdW-DF2", "program": "VASP 6.6.1", "values": {"formation energy": -0.447}, "volume_above_measured_percent": 1.8}, {"method": "revPBE+D3", "program": "our DFT code", "caution": "Some of these results are doubtful; see the notes after them.", "values": {"formation energy": -0.522}, "volume_above_measured_percent": 23.5, "vCPU_hours": 0.48, "longest_run": "Our DFT code, revPBE+D3 relaxation (32 atoms, 3×3×3 k-mesh, 8 steps): 30 s on 16 vCPUs (AMD EPYC)", "notes_on_the_results": {"notes": ["D3's coefficients change steeply with this crystal's size, which may have given it a false cell, energy, modulus or magnetic order."]}}, {"method": "rVV10", "program": "VASP 6.6.1", "values": {"formation energy": -0.449}, "volume_above_measured_percent": 3.7}, {"method": "vdW-DF-cx", "program": "VASP 6.6.1", "values": {"formation energy": -0.429}, "volume_above_measured_percent": -1.8}, {"method": "vdW-DF2", "program": "VASP 6.6.1", "values": {"formation energy": -0.518}, "volume_above_measured_percent": 16.7}, {"method": "vdW-DF3-opt2", "program": "VASP 6.6.1", "values": {"formation energy": -0.444}, "volume_above_measured_percent": 0.4}], "meta-GGAs": [{"method": "LAK", "program": "VASP 6.6.1", "values": {"formation energy": -0.615}, "volume_above_measured_percent": 11.9}, {"method": "MS2", "program": "VASP 6.6.1", "values": {"formation energy": -0.423}, "volume_above_measured_percent": 2.6}, {"method": "OFR2", "program": "VASP 6.6.1", "notes": ["In our tests this functional took one or more elements, which it isn't run on, to energies that seem too low by over 0.1 eV per atom. A compound could do the same."], "values": {"formation energy": -0.454}, "volume_above_measured_percent": -0.1}, {"method": "revTPSS", "program": "VASP 6.6.1", "notes": ["In our tests this functional took one or more elements, which it isn't run on, to energies that seem too low by over 0.1 eV per atom. A compound could do the same."], "values": {"formation energy": -0.413}, "volume_above_measured_percent": 1.8}, {"method": "r²SCAN", "program": "our DFT code", "values": {"formation energy": -0.524, "cohesive energy": 3.21}, "volume_above_measured_percent": 4.6, "vCPU_hours": 0.56, "longest_run": "Our DFT code, r²SCAN single point with band energies (32 atoms, 3×3×3 k-mesh, bands at 48 k-points): 38 s on 16 vCPUs (Intel Xeon)"}, {"method": "r²SCAN", "program": "VASP 6.6.1", "values": {"formation energy": -0.525, "cohesive energy": 3.19}, "volume_above_measured_percent": 4.6}, {"method": "r²SCAN", "program": "ABINIT 10.8.3", "values": {"formation energy": -0.526}, "volume_above_measured_percent": 4.7}, {"method": "r²SCAN+D3", "program": "our DFT code", "values": {"formation energy": -0.521}, "volume_above_measured_percent": 0.6, "vCPU_hours": 0.46, "longest_run": "Our DFT code, r²SCAN+D3 single point with band energies (32 atoms, 3×3×3 k-mesh, bands at 48 k-points): 22 s on 16 vCPUs (AMD EPYC)"}, {"method": "r²SCAN+D4", "program": "our DFT code", "values": {"formation energy": -0.535}, "volume_above_measured_percent": 3.1, "vCPU_hours": 0.57, "longest_run": "Our DFT code, r²SCAN+D4 single point with band energies (32 atoms, 3×3×3 k-mesh, bands at 47 k-points): 39 s on 16 vCPUs (Intel Xeon)"}, {"method": "r²SCAN+rVV10", "program": "our DFT code", "values": {"formation energy": -0.512, "cohesive energy": 3.38}, "volume_above_measured_percent": -0.2, "vCPU_hours": 0.7, "longest_run": "Our DFT code, r²SCAN+rVV10 single point with band energies (32 atoms, 3×3×3 k-mesh, bands at 48 k-points): 61 s on 16 vCPUs (Intel Xeon)"}, {"method": "r²SCAN-L", "program": "VASP 6.6.1", "notes": ["In our tests this functional took one or more elements, which it isn't run on, to energies that seem too low by over 0.1 eV per atom. A compound could do the same."], "values": {"formation energy": -0.527}, "volume_above_measured_percent": 5.5}, {"method": "SCAN", "program": "VASP 6.6.1", "values": {"formation energy": -0.499}, "volume_above_measured_percent": 3.0}, {"method": "r²SCAN+rVV10, corrected for spin–orbit coupling", "program": "our DFT code", "structure_from": "r²SCAN+rVV10", "spin_orbit_shift_from": {"formation energy": "r²SCAN+rVV10+SOC in our DFT code"}, "values": {"formation energy": -0.456}, "vCPU_hours": 0.22, "longest_run": "Our DFT code, r²SCAN+rVV10+SOC single point with band energies (32 atoms, 8 k-points, bands at 14 k-points): 49 s on 16 vCPUs (Intel Xeon)"}, {"method": "r²SCAN, corrected for spin–orbit coupling", "program": "our DFT code", "structure_from": "r²SCAN", "spin_orbit_shift_from": {"formation energy": "r²SCAN+SOC in our DFT code"}, "values": {"formation energy": -0.468}, "vCPU_hours": 0.12, "longest_run": "Our DFT code, r²SCAN+SOC single point with band energies (32 atoms, 8 k-points, bands at 12 k-points): 28 s on 16 vCPUs (AMD EPYC)"}], "hybrid functionals": [{"method": "B3LYP", "program": "our DFT code", "caution": "Some of these results are doubtful; see the notes after them.", "values": {"formation energy": -0.538}, "volume_above_measured_percent": 23.0, "vCPU_hours": 2.8, "longest_run": "Our DFT code, B3LYP relaxation (32 atoms, 8 k-points, 9 steps): 2.5 min on 32 vCPUs (Intel Xeon)"}, {"method": "HSE06", "program": "our DFT code", "values": {"formation energy": -0.478}, "volume_above_measured_percent": 9.3, "vCPU_hours": 1.8, "longest_run": "Our DFT code, HSE06 relaxation (32 atoms, 8 k-points, 6 steps): 71 s on 32 vCPUs (AMD EPYC)"}, {"method": "HSE06", "program": "VASP 6.6.1", "values": {"formation energy": -0.477}, "volume_above_measured_percent": 10.8}, {"method": "HSE06+D3", "program": "our DFT code", "values": {"formation energy": -0.471}, "volume_above_measured_percent": -3.1, "vCPU_hours": 2.8, "longest_run": "Our DFT code, HSE06+D3 relaxation (32 atoms, 8 k-points, 7 steps): 3.0 min on 32 vCPUs (Intel Xeon)"}, {"method": "HSEsol", "program": "our DFT code", "values": {"formation energy": -0.454}, "volume_above_measured_percent": -0.2, "vCPU_hours": 11, "longest_run": "Our DFT code, HSEsol relaxation (32 atoms, 8 k-points, 6 steps): 17 min on 32 vCPUs (Intel Xeon)"}, {"method": "PBE0", "program": "our DFT code", "values": {"formation energy": -0.493}, "volume_above_measured_percent": 8.8, "vCPU_hours": 1.6, "longest_run": "Our DFT code, PBE0 relaxation (32 atoms, 8 k-points, 7 steps): 83 s on 32 vCPUs (AMD EPYC)"}, {"method": "r²SCAN0", "program": "our DFT code", "values": {"formation energy": -0.559}, "volume_above_measured_percent": 5.2, "vCPU_hours": 1.9, "longest_run": "Our DFT code, r²SCAN0 relaxation (32 atoms, 8 k-points, 6 steps): 1.8 min on 32 vCPUs (Intel Xeon)"}, {"method": "r²SCANh", "program": "our DFT code", "values": {"formation energy": -0.539}, "volume_above_measured_percent": 4.8, "vCPU_hours": 1.7, "longest_run": "Our DFT code, r²SCANh relaxation (32 atoms, 8 k-points, 5 steps): 76 s on 32 vCPUs (Intel Xeon)"}, {"method": "HSE06, corrected for spin–orbit coupling", "program": "our DFT code", "structure_from": "HSE06", "spin_orbit_shift_from": {"formation energy": "r²SCAN+SOC in our DFT code"}, "values": {"formation energy": -0.422}, "vCPU_hours": 0.9, "longest_run": "Our DFT code, HSE06+SOC single point with band energies (32 atoms, 4 k-points, bands at 2 k-points): 2.9 min on 16 vCPUs (AMD EPYC)"}]}, "without_a_value": [{"methods": ["AM05 in VASP"], "why": "It ran, and gave no value of this that we count. Its report says: Elemental S couldn't be calculated in AM05, so there is no formation energy."}], "notes_on_the_results": {"notes_on_several_methods": [{"methods": "all", "note": "Its formation energy is from hcp Tl (space group P6_3/mmc), black P (space group Cmce; measured enthalpies usually start from red P or else from white P, which lies higher) and orthorhombic S₈ (space group Fddd)."}, {"methods": ["BLYP", "revPBE", "RPBE", "B3LYP"], "note": "Its relaxation moved far from the starting structure, so its bonding may differ from the real crystal's."}]}}